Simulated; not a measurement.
{"formula": "SrWO4", "space_group": "I4_1/a", "property": "vacancy", "of": {"defect": "O vacancy", "charge": 0}, "method": {"name": "r²SCAN supercell, relaxed in a fixed cell", "program": "dft", "known_error": "In 25 pure metals the vacancy's energy was 0.3 eV from the measured one on average and up to 1.1 eV off, and O's in twelve oxides 0.8 eV and up to 1.9; no alloy or metallic compound was checked, and of magnetic compounds only two oxides, whose O vacancies were 0.3 and 0.9 eV too high."}, "notes": ["It is in a supercell of 60 atoms that repeats every 10.5 Å.", "In the compound the chemical potential of O is at most its element's, and wherever it is lower, the vacancy costs less by as much.", "Only the neutral defect was calculated, though in a crystal with a gap a charged one may cost less.", "The values leave out spin–orbit coupling.", "The remaining notes are on the crystal's structure and ground state.", "In a wide-gap oxide of Ti, V, Nb, Ta, Mo or W, the gap in r²SCAN is typically 0 to 15% below the measured edge of absorption, by our tests."], "values": {"formation_energy_with_its_atom_put_in_its_element_eV": 5.7, "the_same_with_no_atom_moved_eV": 5.92, "element_as": "O₂ molecules", "change_of_net_moment_muB": 0.0}, "structure": {"origin_choice": 2, "cell": {"a": 5.431, "c": 11.936}, "sites": [["Sr", "4a", 0, 0.25, 0.125], ["W", "4b", 0, 0.25, 0.625], ["O", "16f", 0.1411, 0.015, 0.7076]], "relaxed_in": "r²SCAN", "starting_structure": "a calculated one from the Materials Project"}, "ground_state": {"method": "r²SCAN", "program": "dft", "energy_above_hull_meV_per_atom": 0, "magnetic_order": "none"}, "notes_on_the_results": {"notes": ["Relaxing moves the nearest atom, W, by 0.06 Å outwards.", "The crystal's gap in r²SCAN is 4.97 eV, and the vacancy leaves 2.0 electrons in it, about 2.7 eV above the valence band.", "A learned potential (PET-OMat) gave DFT its first guess, and found no other low minimum by pushing the atoms around this vacancy."]}, "run_times": {"this_property": ["The learned potential PET-OMat, relaxations of a supercell with a vacancy (59 atoms, 1 defect position): 94 s on 16 vCPUs (AMD EPYC).", "r²SCAN relaxation in a fixed cell, 2 runs (2×2×2 k-mesh): 1.9 min (59 atoms, 9 steps) and 2.6 min (60 atoms, 4 steps) on 16 vCPUs (AMD EPYC).", "r²SCAN single point, 4 runs (59 atoms): from 22 s (2×2×2 k-mesh) to 60 s (2×2×2 k-mesh, spin-polarised) on 16 vCPUs (AMD EPYC), summing to 3.1 min.", "r²SCAN single point, 2 runs (12 atoms): 2 s (40 k-points) and 4 s (135 k-points) on 4 vCPUs (AMD EPYC).", "Together these used 2.5 vCPU-hours.", "Its runs, timed or not, include those on the perfect crystal, but not any shared ones behind its element's energy."]}}